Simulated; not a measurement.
{"material": "amorphous Ta₀.₇La₀.₃O₁.₆N₀.₄ on 4H-SiC", "family": "amorphous insulators on GaN and silicon carbide", "design": {"channel": "4H-SiC", "host": "Ta", "guest": "La", "share": 0.3, "nitrogen": 0.2}, "what": "one periodic stack of amorphous Ta₀.₇La₀.₃O₁.₆N₀.₄ and 4H-SiC(0001), with two interfaces", "formula": "La9Ta21C120H24N14O57Si120", "method": "Quenched from the melt with the learned potential PET-MAD, and partly relaxed in r²SCAN with the channel's inner planes held. The barriers use this stack's line-up, HSE06 edges for the channel, and dielectric-dependent PBE0 edges for the vibrating glass. The channel is two mirrored halves, whose backs are capped with hydrogen and face each other across a gap.", "check_against_measurements": {"summary": "Barriers for holes were compared with 18 photoemission values from three groups, mostly of simple oxides on GaN. A change of insulator within one group's values was 0.63 eV off, against 1.03 eV for predicting no change, but among the metal oxides alone it was hardly better than predicting no change. Barriers for electrons failed the same check (1.6 eV off, no better than no change), and oxynitrides, the interface's own dipole and the other properties are unchecked.", "properties": {"barrier for holes": {"bar": "missed, with an error in a change of 0.63 eV, where 0.5 was allowed and predicting no change gives 1.03", "least_change_taken_as_resolved": "0.65 eV"}}, "failed": {"barrier for electrons": "an error in a change of 1.63 eV, against a bar of 0.50 and 1.60 for predicting no change"}}, "known_limit": "Against 12 measured cases on GaN and SiC, ten of this method's conduction edges were within about 0.8 eV, as often high as low. MgO's was about 3 eV too low, and that of an oxide of Al and Ti 1.5 eV too high. So a change in the barrier for electrons between insulators was no better than predicting none.", "caveats": ["By our own rule, a cell is partly crystallised if its cations' strongest Bragg peak is over half a perfect crystal's. Glassy ones have 0.15 to 0.4 of it, and some lie between.", "The hybrid's gaps of these glasses can miss those of real films by about 2 eV either way. Silica's is 9.9 eV against a measured 8.9 (Afanas'ev and Stesmans, 2000), and MgO's barriers on GaN are 2.3 eV for holes and 0.1 for electrons, against a measured 1.2 and 2.8 (Supardan and colleagues, 2019)."], "quench_ps": 13.8, "partly_crystallised": false, "strongest_bragg_peak_of_the_cations": 0.243, "barriers_ev": {"electrons": -0.191, "holes": 1.304}, "r2scan_gap_at_one_k_point_ev": 2.29, "largest_force_left_ev_angstrom": 0.047, "structure_from_learned_potential": {"lattice_angstrom": [[9.228, 5.328, 0.0], [-9.228, 5.328, 0.0], [0.0, 0.0, 44.487]], "sites_fractional": [["Si", 0.011, 0.5034, 0.6195], ["Si", 0.1679, 0.8353, 0.6162], ["Si", 0.0038, 0.0047, 0.6166], ["Si", 0.1723, 0.3346, 0.615], ["Si", 0.3386, 0.6674, 0.6157], ["Si", 0.3337, 0.1675, 0.6157], ["Si", 0.5043, 0.4959, 0.6181], ["Si", 0.6673, 0.8367, 0.6173], ["Si", 0.4961, 0.9974, 0.6117], ["Si", 0.6706, 0.3342, 0.6135], ["Si", 0.8358, 0.6702, 0.6189], ["Si", 0.8315, 0.1649, 0.6169], ["C", 0.1704, 0.6678, 0.6025], ["C", 0.3319, 0.0016, 0.6009], ["C", 0.1686, 0.1679, 0.6013], ["C", 0.3392, 0.4997, 0.6022], ["C", 0.5026, 0.8331, 0.6008], ["C", 0.5022, 0.3333, 0.6013], ["C", 0.6672, 0.6673, 0.6042], ["C", 0.8349, 0.001, 0.6028], ["C", 0.668, 0.1658, 0.6009], ["C", 0.8415, 0.5043, 0.604], ["C", 0.9998, 0.8355, 0.6028], ["C", 0.0013, 0.3332, 0.6039], ["Si", 0.1667, 0.6664, 0.5599], ["Si", 0.3324, 0.0002, 0.5589], ["Si", 0.1669, 0.1667, 0.5592], ["Si", 0.335, 0.4999, 0.5596], ["Si", 0.5004, 0.8325, 0.5589], ["Si", 0.4998, 0.3337, 0.5592], ["Si", 0.6665, 0.6666, 0.5605], ["Si", 0.8336, 0.0, 0.5598], ["Si", 0.6673, 0.1666, 0.5587], ["Si", 0.836, 0.5019, 0.5603], ["Si", 0.9993, 0.8335, 0.56], ["Si", 0.9999, 0.3335, 0.5601], ["C", 0.1667, 0.5, 0.5454], ["C", 0.3333, 0.8333, 0.5454], ["C", 0.1667, 1.0, 0.5454], ["C", 0.3333, 0.3333, 0.5454], ["C", 0.5, 0.6667, 0.5454], ["C", 0.5, 0.1667, 0.5454], ["C", 0.6667, 0.5, 0.5454], ["C", 0.8333, 0.8333, 0.5454], ["C", 0.6667, 1.0, 0.5454], ["C", 0.8333, 0.3333, 0.5454], ["C", 0.0, 0.6667, 0.5454], ["C", 0.0, 0.1667, 0.5454], ["Si", 0.1667, 0.5, 0.5028], ["Si", 0.3333, 0.8333, 0.5028], ["Si", 0.1667, 1.0, 0.5028], ["Si", 0.3333, 0.3333, 0.5028], ["Si", 0.5, 0.6667, 0.5028], ["Si", 0.5, 0.1667, 0.5028], ["Si", 0.6667, 0.5, 0.5028], ["Si", 0.8333, 0.8333, 0.5028], ["Si", 0.6667, 1.0, 0.5028], ["Si", 0.8333, 0.3333, 0.5028], ["Si", 0.0, 0.6667, 0.5028], ["Si", 0.0, 0.1667, 0.5028], ["C", 0.1667, 0.6667, 0.4886], ["C", 0.3333, 0.0, 0.4886], ["C", 0.1667, 0.1667, 0.4886], ["C", 0.3333, 0.5, 0.4886], ["C", 0.5, 0.8333, 0.4886], ["C", 0.5, 0.3333, 0.4886], ["C", 0.6667, 0.6667, 0.4886], ["C", 0.8333, 0.0, 0.4886], ["C", 0.6667, 0.1667, 0.4886], ["C", 0.8333, 0.5, 0.4886], ["C", 0.0, 0.8333, 0.4886], ["C", 0.0, 0.3333, 0.4886], ["Si", 0.1667, 0.6667, 0.4462], ["Si", 0.3333, 0.0, 0.4462], ["Si", 0.1667, 0.1667, 0.4462], ["Si", 0.3333, 0.5, 0.4462], ["Si", 0.5, 0.8333, 0.4462], ["Si", 0.5, 0.3333, 0.4462], ["Si", 0.6667, 0.6667, 0.4462], ["Si", 0.8333, 0.0, 0.4462], ["Si", 0.6667, 0.1667, 0.4462], ["Si", 0.8333, 0.5, 0.4462], ["Si", 0.0, 0.8333, 0.4462], ["Si", 0.0, 0.3333, 0.4462], ["C", 1.0, 0.5, 0.4322], ["C", 0.1667, 0.8333, 0.4322], ["C", 0.0, 0.0, 0.4322], ["C", 0.1667, 0.3333, 0.4322], ["C", 0.3333, 0.6667, 0.4322], ["C", 0.3333, 0.1667, 0.4322], ["C", 0.5, 0.5, 0.4322], ["C", 0.6667, 0.8333, 0.4322], ["C", 0.5, 1.0, 0.4322], ["C", 0.6667, 0.3333, 0.4322], ["C", 0.8333, 0.6667, 0.4322], ["C", 0.8333, 0.1667, 0.4322], ["Si", 1.0, 0.5, 0.3896], ["Si", 0.1667, 0.8333, 0.3896], ["Si", 0.0, 0.0, 0.3896], ["Si", 0.1667, 0.3333, 0.3896], ["Si", 0.3333, 0.6667, 0.3896], ["Si", 0.3333, 0.1667, 0.3896], ["Si", 0.5, 0.5, 0.3896], ["Si", 0.6667, 0.8333, 0.3896], ["Si", 0.5, 1.0, 0.3896], ["Si", 0.6667, 0.3333, 0.3896], ["Si", 0.8333, 0.6667, 0.3896], ["Si", 0.8333, 0.1667, 0.3896], ["C", 0.1667, 0.6667, 0.3754], ["C", 0.3333, 0.0, 0.3754], ["C", 0.1667, 0.1667, 0.3754], ["C", 0.3333, 0.5, 0.3754], ["C", 0.5, 0.8333, 0.3754], ["C", 0.5, 0.3333, 0.3754], ["C", 0.6667, 0.6667, 0.3754], ["C", 0.8333, 0.0, 0.3754], ["C", 0.6667, 0.1667, 0.3754], ["C", 0.8333, 0.5, 0.3754], ["C", 0.0, 0.8333, 0.3754], ["C", 0.0, 0.3333, 0.3754], ["H", 0.1667, 0.6667, 0.3514], ["H", 0.3333, 0.0, 0.3514], ["H", 0.1667, 0.1667, 0.3514], ["H", 0.3333, 0.5, 0.3514], ["H", 0.5, 0.8333, 0.3514], ["H", 0.5, 0.3333, 0.3514], ["H", 0.6667, 0.6667, 0.3514], ["H", 0.8333, 0.0, 0.3514], ["H", 0.6667, 0.1667, 0.3514], ["H", 0.8333, 0.5, 0.3514], ["H", 0.0, 0.8333, 0.3514], ["H", 0.0, 0.3333, 0.3514], ["Si", 0.0014, 0.4992, 0.0016], ["Si", 0.1716, 0.8386, 0.9993], ["Si", 0.996, 0.9975, 0.0017], ["Si", 0.1647, 0.3327, 0.0], ["Si", 0.3317, 0.6663, 0.0007], ["Si", 0.3334, 0.1677, 0.9992], ["Si", 0.4935, 0.5005, 0.9985], ["Si", 0.6655, 0.8355, 0.9983], ["Si", 0.4965, 0.9976, 0.0007], ["Si", 0.6654, 0.3356, 0.9991], ["Si", 0.8322, 0.6644, 0.0014], ["Si", 0.8327, 0.1672, 0.9981], ["C", 0.1664, 0.6686, 0.0138], ["C", 0.3339, 0.0025, 0.0147], ["C", 0.1649, 0.1657, 0.0136], ["C", 0.3301, 0.4994, 0.0146], ["C", 0.4992, 0.8324, 0.0144], ["C", 0.5, 0.3366, 0.0131], ["C", 0.6647, 0.6668, 0.0125], ["C", 0.8305, 0.0002, 0.014], ["C", 0.6651, 0.1678, 0.0127], ["C", 0.8325, 0.4984, 0.0144], ["C", 0.9997, 0.8316, 0.0144], ["C", 0.9987, 0.3321, 0.0142], ["Si", 0.1668, 0.6673, 0.0566], ["Si", 0.3334, 0.0004, 0.0567], ["Si", 0.1665, 0.1666, 0.0564], ["Si", 0.3328, 0.4999, 0.0567], ["Si", 0.5002, 0.8332, 0.0566], ["Si", 0.5002, 0.334, 0.0561], ["Si", 0.666, 0.6668, 0.056], ["Si", 0.8323, 0.0, 0.0564], ["Si", 0.6664, 0.167, 0.056], ["Si", 0.8329, 0.4994, 0.0569], ["Si", 0.0002, 0.833, 0.0568], ["Si", 0.9998, 0.3327, 0.0566], ["C", 0.1667, 0.5, 0.0706], ["C", 0.3333, 0.8333, 0.0706], ["C", 0.1667, 1.0, 0.0706], ["C", 0.3333, 0.3333, 0.0706], ["C", 0.5, 0.6667, 0.0706], ["C", 0.5, 0.1667, 0.0706], ["C", 0.6667, 0.5, 0.0706], ["C", 0.8333, 0.8333, 0.0706], ["C", 0.6667, 1.0, 0.0706], ["C", 0.8333, 0.3333, 0.0706], ["C", 0.0, 0.6667, 0.0706], ["C", 0.0, 0.1667, 0.0706], ["Si", 0.1667, 0.5, 0.1132], ["Si", 0.3333, 0.8333, 0.1132], ["Si", 0.1667, 1.0, 0.1132], ["Si", 0.3333, 0.3333, 0.1132], ["Si", 0.5, 0.6667, 0.1132], ["Si", 0.5, 0.1667, 0.1132], ["Si", 0.6667, 0.5, 0.1132], ["Si", 0.8333, 0.8333, 0.1132], ["Si", 0.6667, 1.0, 0.1132], ["Si", 0.8333, 0.3333, 0.1132], ["Si", 0.0, 0.6667, 0.1132], ["Si", 0.0, 0.1667, 0.1132], ["C", 0.1667, 0.6667, 0.1274], ["C", 0.3333, 0.0, 0.1274], ["C", 0.1667, 0.1667, 0.1274], ["C", 0.3333, 0.5, 0.1274], ["C", 0.5, 0.8333, 0.1274], ["C", 0.5, 0.3333, 0.1274], ["C", 0.6667, 0.6667, 0.1274], ["C", 0.8333, 0.0, 0.1274], ["C", 0.6667, 0.1667, 0.1274], ["C", 0.8333, 0.5, 0.1274], ["C", 0.0, 0.8333, 0.1274], ["C", 0.0, 0.3333, 0.1274], ["Si", 0.1667, 0.6667, 0.1698], ["Si", 0.3333, 0.0, 0.1698], ["Si", 0.1667, 0.1667, 0.1698], ["Si", 0.3333, 0.5, 0.1698], ["Si", 0.5, 0.8333, 0.1698], ["Si", 0.5, 0.3333, 0.1698], ["Si", 0.6667, 0.6667, 0.1698], ["Si", 0.8333, 0.0, 0.1698], ["Si", 0.6667, 0.1667, 0.1698], ["Si", 0.8333, 0.5, 0.1698], ["Si", 0.0, 0.8333, 0.1698], ["Si", 0.0, 0.3333, 0.1698], ["C", 1.0, 0.5, 0.1838], ["C", 0.1667, 0.8333, 0.1838], ["C", 0.0, 0.0, 0.1838], ["C", 0.1667, 0.3333, 0.1838], ["C", 0.3333, 0.6667, 0.1838], ["C", 0.3333, 0.1667, 0.1838], ["C", 0.5, 0.5, 0.1838], ["C", 0.6667, 0.8333, 0.1838], ["C", 0.5, 1.0, 0.1838], ["C", 0.6667, 0.3333, 0.1838], ["C", 0.8333, 0.6667, 0.1838], ["C", 0.8333, 0.1667, 0.1838], ["Si", 1.0, 0.5, 0.2264], ["Si", 0.1667, 0.8333, 0.2264], ["Si", 0.0, 0.0, 0.2264], ["Si", 0.1667, 0.3333, 0.2264], ["Si", 0.3333, 0.6667, 0.2264], ["Si", 0.3333, 0.1667, 0.2264], ["Si", 0.5, 0.5, 0.2264], ["Si", 0.6667, 0.8333, 0.2264], ["Si", 0.5, 1.0, 0.2264], ["Si", 0.6667, 0.3333, 0.2264], ["Si", 0.8333, 0.6667, 0.2264], ["Si", 0.8333, 0.1667, 0.2264], ["C", 0.1667, 0.6667, 0.2406], ["C", 0.3333, 0.0, 0.2406], ["C", 0.1667, 0.1667, 0.2406], ["C", 0.3333, 0.5, 0.2406], ["C", 0.5, 0.8333, 0.2406], ["C", 0.5, 0.3333, 0.2406], ["C", 0.6667, 0.6667, 0.2406], ["C", 0.8333, 0.0, 0.2406], ["C", 0.6667, 0.1667, 0.2406], ["C", 0.8333, 0.5, 0.2406], ["C", 0.0, 0.8333, 0.2406], ["C", 0.0, 0.3333, 0.2406], ["H", 0.1667, 0.6667, 0.2646], ["H", 0.3333, 0.0, 0.2646], ["H", 0.1667, 0.1667, 0.2646], ["H", 0.3333, 0.5, 0.2646], ["H", 0.5, 0.8333, 0.2646], ["H", 0.5, 0.3333, 0.2646], ["H", 0.6667, 0.6667, 0.2646], ["H", 0.8333, 0.0, 0.2646], ["H", 0.6667, 0.1667, 0.2646], ["H", 0.8333, 0.5, 0.2646], ["H", 0.0, 0.8333, 0.2646], ["H", 0.0, 0.3333, 0.2646], ["Ta", 0.1679, 0.1639, 0.6815], ["O", 0.8826, 0.3972, 0.7211], ["O", 0.6619, 0.3244, 0.65], ["O", 0.1658, 0.8394, 0.652], ["O", 0.3622, 0.3748, 0.8453], ["N", 0.2366, 0.7968, 0.8263], ["O", 0.664, 0.8541, 0.6543], ["Ta", 0.6934, 0.2807, 0.7314], ["O", 0.1353, 0.4344, 0.9062], ["O", 0.8032, 0.1479, 0.6542], ["O", 0.5443, 0.9744, 0.8008], ["O", 0.0146, 0.5546, 0.8546], ["Ta", 0.3471, 0.9384, 0.7974], ["O", 0.5387, 0.6939, 0.8251], ["La", 0.6746, 0.0091, 0.854], ["N", 0.5407, 0.7741, 0.7617], ["Ta", 0.2839, 0.0429, 0.7327], ["O", 0.0692, 0.2091, 0.7826], ["O", 0.7774, 0.5945, 0.8712], ["N", 0.5857, 0.1582, 0.6972], ["Ta", 0.3103, 0.4633, 0.9333], ["O", 0.8427, 0.6575, 0.9636], ["O", 0.1016, 0.3912, 0.8395], ["Ta", 0.0137, 0.8307, 0.9429], ["O", 0.944, 0.8211, 0.8139], ["N", 0.1806, 0.977, 0.7727], ["Ta", 0.0312, 0.0025, 0.7942], ["N", 0.8317, 0.379, 0.9025], ["O", 0.1101, 0.0, 0.7085], ["Ta", 0.707, 0.969, 0.7752], ["O", 0.483, 0.979, 0.9639], ["Ta", 0.5174, 0.2978, 0.6778], ["O", 0.607, 0.5477, 0.7766], ["Ta", 0.2184, 0.5108, 0.6797], ["O", 0.5182, 0.4761, 0.656], ["N", 0.423, 0.1441, 0.8165], ["Ta", 0.6274, 0.0231, 0.676], ["O", 0.171, 0.6066, 0.715], ["La", 0.4397, 0.1252, 0.9245], ["O", 0.3098, 0.7947, 0.7669], ["Ta", 0.53, 0.3252, 0.7894], ["O", 0.9149, 0.1677, 0.8805], ["O", 0.3865, 0.5909, 0.7107], ["O", 0.7932, 0.2756, 0.8475], ["Ta", 0.3513, 0.1817, 0.853], ["O", 0.7134, 0.3816, 0.7694], ["O", 0.2758, 0.0229, 0.8788], ["O", 0.3428, 0.1731, 0.9632], ["O", 0.3324, 0.6682, 0.9635], ["O", 0.862, 0.9282, 0.7643], ["La", 0.8545, 0.6533, 0.7694], ["O", 0.8382, 0.1677, 0.9621], ["O", 0.8058, 0.0125, 0.812], ["Ta", 0.3785, 0.7644, 0.7287], ["O", 0.7127, 0.8525, 0.8821], ["O", 0.4681, 0.5012, 0.9623], ["N", 0.2559, 0.5229, 0.7941], ["O", 0.6819, 0.3551, 0.9612], ["Ta", 0.8584, 0.4853, 0.938], ["La", 0.5655, 0.6108, 0.8738], ["Ta", 0.7211, 0.3961, 0.862], ["O", 0.0407, 0.5078, 0.6569], ["O", 0.3657, 0.3588, 0.7861], ["O", 0.8334, 0.6762, 0.6557], ["O", 0.0085, 0.5486, 0.7871], ["O", 0.4298, 0.6536, 0.9126], ["O", 0.484, 0.9802, 0.6487], ["La", 0.6536, 0.679, 0.6927], ["O", 0.9802, 0.9749, 0.9649], ["La", 0.0319, 0.7145, 0.6901], ["La", 0.024, 0.7993, 0.8646], ["N", 0.1448, 0.1172, 0.8302], ["O", 0.5713, 0.8832, 0.7075], ["Ta", 0.205, 0.3157, 0.8162], ["N", 0.534, 0.2819, 0.8778], ["O", 0.1705, 0.3392, 0.9633], ["O", 0.9973, 0.4928, 0.964], ["O", 0.9717, 0.6648, 0.9163], ["La", 0.0581, 0.3776, 0.7489], ["Ta", 0.4715, 0.61, 0.7884], ["O", 0.6285, 0.4152, 0.7117], ["O", 0.3576, 0.3615, 0.9088], ["Ta", 0.4976, 0.8266, 0.9388], ["O", 0.183, 0.3386, 0.6525], ["O", 0.8465, 0.7057, 0.7213], ["N", 0.1805, 0.8575, 0.9608], ["O", 0.1323, 0.2997, 0.7054], ["O", 0.0215, 0.0361, 0.6535], ["N", 0.3154, 0.9022, 0.7155], ["N", 0.6575, 0.8432, 0.9591], ["Ta", 0.1356, 0.5879, 0.8178], ["Ta", 0.9856, 0.366, 0.8782], ["O", 0.7483, 0.1374, 0.752], ["O", 0.5562, 0.9715, 0.9087], ["O", 0.0228, 0.9326, 0.9079], ["O", 0.6496, 0.4209, 0.8231], ["O", 0.3487, 0.2263, 0.7093], ["La", 0.8595, 0.0319, 0.9244], ["N", 0.3305, 0.1783, 0.6546], ["O", 0.4712, 0.1659, 0.7568], ["N", 0.3404, 0.6481, 0.6537]]}, "structure_after_r2scan": {"lattice_angstrom": [[9.228, 5.328, 0.0], [-9.228, 5.328, 0.0], [0.0, 0.0, 44.487]], "sites_fractional": [["Si", 0.0097, 0.5027, 0.6189], ["Si", 0.1675, 0.8345, 0.616], ["Si", 0.004, 0.0044, 0.6163], ["Si", 0.1718, 0.334, 0.6147], ["Si", 0.3377, 0.6667, 0.6156], ["Si", 0.3341, 0.1675, 0.6157], ["Si", 0.504, 0.4956, 0.6182], ["Si", 0.6675, 0.8362, 0.6168], ["Si", 0.496, 0.997, 0.6118], ["Si", 0.67, 0.3342, 0.6137], ["Si", 0.8355, 0.6702, 0.6186], ["Si", 0.831, 0.1643, 0.6166], ["C", 0.1699, 0.6674, 0.6023], ["C", 0.332, 0.001, 0.6009], ["C", 0.1688, 0.1678, 0.6011], ["C", 0.3388, 0.4994, 0.6021], ["C", 0.5021, 0.8327, 0.6008], ["C", 0.5022, 0.3331, 0.6013], ["C", 0.667, 0.6671, 0.604], ["C", 0.8353, 0.0009, 0.6026], ["C", 0.6675, 0.1657, 0.601], ["C", 0.8405, 0.5037, 0.6039], ["C", 0.9999, 0.8353, 0.6026], ["C", 0.0008, 0.3325, 0.6037], ["Si", 0.1667, 0.6663, 0.5599], ["Si", 0.3324, 0.0003, 0.5589], ["Si", 0.1671, 0.1666, 0.5591], ["Si", 0.335, 0.4999, 0.5596], ["Si", 0.5002, 0.8323, 0.5589], ["Si", 0.4997, 0.3335, 0.5593], ["Si", 0.6664, 0.6665, 0.5604], ["Si", 0.8337, 0.9999, 0.5598], ["Si", 0.6671, 0.1665, 0.5588], ["Si", 0.8358, 0.5017, 0.5603], ["Si", 0.9993, 0.8335, 0.56], ["Si", 0.9997, 0.3332, 0.5601], ["C", 0.1667, 0.5, 0.5454], ["C", 0.3333, 0.8333, 0.5454], ["C", 0.1667, 1.0, 0.5454], ["C", 0.3333, 0.3333, 0.5454], ["C", 0.5, 0.6667, 0.5454], ["C", 0.5, 0.1667, 0.5454], ["C", 0.6667, 0.5, 0.5454], ["C", 0.8333, 0.8333, 0.5454], ["C", 0.6667, 1.0, 0.5454], ["C", 0.8333, 0.3333, 0.5454], ["C", 0.0, 0.6667, 0.5454], ["C", 0.0, 0.1667, 0.5454], ["Si", 0.1667, 0.5, 0.5028], ["Si", 0.3333, 0.8333, 0.5028], ["Si", 0.1667, 1.0, 0.5028], ["Si", 0.3333, 0.3333, 0.5028], ["Si", 0.5, 0.6667, 0.5028], ["Si", 0.5, 0.1667, 0.5028], ["Si", 0.6667, 0.5, 0.5028], ["Si", 0.8333, 0.8333, 0.5028], ["Si", 0.6667, 1.0, 0.5028], ["Si", 0.8333, 0.3333, 0.5028], ["Si", 0.0, 0.6667, 0.5028], ["Si", 0.0, 0.1667, 0.5028], ["C", 0.1667, 0.6667, 0.4886], ["C", 0.3333, 0.0, 0.4886], ["C", 0.1667, 0.1667, 0.4886], ["C", 0.3333, 0.5, 0.4886], ["C", 0.5, 0.8333, 0.4886], ["C", 0.5, 0.3333, 0.4886], ["C", 0.6667, 0.6667, 0.4886], ["C", 0.8333, 0.0, 0.4886], ["C", 0.6667, 0.1667, 0.4886], ["C", 0.8333, 0.5, 0.4886], ["C", 0.0, 0.8333, 0.4886], ["C", 0.0, 0.3333, 0.4886], ["Si", 0.1667, 0.6667, 0.4462], ["Si", 0.3333, 0.0, 0.4462], ["Si", 0.1667, 0.1667, 0.4462], ["Si", 0.3333, 0.5, 0.4462], ["Si", 0.5, 0.8333, 0.4462], ["Si", 0.5, 0.3333, 0.4462], ["Si", 0.6667, 0.6667, 0.4462], ["Si", 0.8333, 0.0, 0.4462], ["Si", 0.6667, 0.1667, 0.4462], ["Si", 0.8333, 0.5, 0.4462], ["Si", 0.0, 0.8333, 0.4462], ["Si", 0.0, 0.3333, 0.4462], ["C", 1.0, 0.5, 0.4322], ["C", 0.1667, 0.8333, 0.4322], ["C", 0.0, 0.0, 0.4322], ["C", 0.1667, 0.3333, 0.4322], ["C", 0.3333, 0.6667, 0.4322], ["C", 0.3333, 0.1667, 0.4322], ["C", 0.5, 0.5, 0.4322], ["C", 0.6667, 0.8333, 0.4322], ["C", 0.5, 1.0, 0.4322], ["C", 0.6667, 0.3333, 0.4322], ["C", 0.8333, 0.6667, 0.4322], ["C", 0.8333, 0.1667, 0.4322], ["Si", 1.0, 0.5, 0.3896], ["Si", 0.1667, 0.8333, 0.3896], ["Si", 0.0, 0.0, 0.3896], ["Si", 0.1667, 0.3333, 0.3896], ["Si", 0.3333, 0.6667, 0.3896], ["Si", 0.3333, 0.1667, 0.3896], ["Si", 0.5, 0.5, 0.3896], ["Si", 0.6667, 0.8333, 0.3896], ["Si", 0.5, 1.0, 0.3896], ["Si", 0.6667, 0.3333, 0.3896], ["Si", 0.8333, 0.6667, 0.3896], ["Si", 0.8333, 0.1667, 0.3896], ["C", 0.1667, 0.6667, 0.3754], ["C", 0.3333, 0.0, 0.3754], ["C", 0.1667, 0.1667, 0.3754], ["C", 0.3333, 0.5, 0.3754], ["C", 0.5, 0.8333, 0.3754], ["C", 0.5, 0.3333, 0.3754], ["C", 0.6667, 0.6667, 0.3754], ["C", 0.8333, 0.0, 0.3754], ["C", 0.6667, 0.1667, 0.3754], ["C", 0.8333, 0.5, 0.3754], ["C", 0.0, 0.8333, 0.3754], ["C", 0.0, 0.3333, 0.3754], ["H", 0.1667, 0.6667, 0.3514], ["H", 0.3333, 0.0, 0.3514], ["H", 0.1667, 0.1667, 0.3514], ["H", 0.3333, 0.5, 0.3514], ["H", 0.5, 0.8333, 0.3514], ["H", 0.5, 0.3333, 0.3514], ["H", 0.6667, 0.6667, 0.3514], ["H", 0.8333, 0.0, 0.3514], ["H", 0.6667, 0.1667, 0.3514], ["H", 0.8333, 0.5, 0.3514], ["H", 0.0, 0.8333, 0.3514], ["H", 0.0, 0.3333, 0.3514], ["Si", 0.0001, 0.4979, 0.0015], ["Si", 0.1708, 0.838, 0.999], ["Si", 0.9948, 0.9969, 0.0016], ["Si", 0.1634, 0.3316, 0.0002], ["Si", 0.3299, 0.6647, 0.0008], ["Si", 0.3326, 0.167, 0.9995], ["Si", 0.4924, 0.4987, 0.9986], ["Si", 0.6647, 0.8345, 0.9982], ["Si", 0.4956, 0.9966, 0.0007], ["Si", 0.664, 0.3342, 0.9993], ["Si", 0.8302, 0.663, 0.0015], ["Si", 0.832, 0.1664, 0.9983], ["C", 0.1651, 0.6677, 0.0137], ["C", 0.3331, 0.0014, 0.0146], ["C", 0.1638, 0.1647, 0.0137], ["C", 0.3293, 0.4985, 0.0146], ["C", 0.4982, 0.8314, 0.0143], ["C", 0.4991, 0.3356, 0.0133], ["C", 0.6634, 0.6656, 0.0124], ["C", 0.8297, 0.9994, 0.014], ["C", 0.6642, 0.1666, 0.0127], ["C", 0.8318, 0.4977, 0.0144], ["C", 0.9985, 0.8308, 0.0143], ["C", 0.9979, 0.3315, 0.0143], ["Si", 0.1666, 0.6672, 0.0565], ["Si", 0.3331, 0.0001, 0.0566], ["Si", 0.1662, 0.1664, 0.0564], ["Si", 0.3326, 0.4996, 0.0566], ["Si", 0.5, 0.8329, 0.0566], ["Si", 0.5, 0.3338, 0.0561], ["Si", 0.6657, 0.6666, 0.056], ["Si", 0.8321, 0.9998, 0.0563], ["Si", 0.6661, 0.1667, 0.0559], ["Si", 0.8328, 0.4992, 0.0569], ["Si", 0.0001, 0.8327, 0.0567], ["Si", 0.9996, 0.3326, 0.0566], ["C", 0.1667, 0.5, 0.0706], ["C", 0.3333, 0.8333, 0.0706], ["C", 0.1667, 1.0, 0.0706], ["C", 0.3333, 0.3333, 0.0706], ["C", 0.5, 0.6667, 0.0706], ["C", 0.5, 0.1667, 0.0706], ["C", 0.6667, 0.5, 0.0706], ["C", 0.8333, 0.8333, 0.0706], ["C", 0.6667, 1.0, 0.0706], ["C", 0.8333, 0.3333, 0.0706], ["C", 0.0, 0.6667, 0.0706], ["C", 0.0, 0.1667, 0.0706], ["Si", 0.1667, 0.5, 0.1132], ["Si", 0.3333, 0.8333, 0.1132], ["Si", 0.1667, 1.0, 0.1132], ["Si", 0.3333, 0.3333, 0.1132], ["Si", 0.5, 0.6667, 0.1132], ["Si", 0.5, 0.1667, 0.1132], ["Si", 0.6667, 0.5, 0.1132], ["Si", 0.8333, 0.8333, 0.1132], ["Si", 0.6667, 1.0, 0.1132], ["Si", 0.8333, 0.3333, 0.1132], ["Si", 0.0, 0.6667, 0.1132], ["Si", 0.0, 0.1667, 0.1132], ["C", 0.1667, 0.6667, 0.1274], ["C", 0.3333, 0.0, 0.1274], ["C", 0.1667, 0.1667, 0.1274], ["C", 0.3333, 0.5, 0.1274], ["C", 0.5, 0.8333, 0.1274], ["C", 0.5, 0.3333, 0.1274], ["C", 0.6667, 0.6667, 0.1274], ["C", 0.8333, 0.0, 0.1274], ["C", 0.6667, 0.1667, 0.1274], ["C", 0.8333, 0.5, 0.1274], ["C", 0.0, 0.8333, 0.1274], ["C", 0.0, 0.3333, 0.1274], ["Si", 0.1667, 0.6667, 0.1698], ["Si", 0.3333, 0.0, 0.1698], ["Si", 0.1667, 0.1667, 0.1698], ["Si", 0.3333, 0.5, 0.1698], ["Si", 0.5, 0.8333, 0.1698], ["Si", 0.5, 0.3333, 0.1698], ["Si", 0.6667, 0.6667, 0.1698], ["Si", 0.8333, 0.0, 0.1698], ["Si", 0.6667, 0.1667, 0.1698], ["Si", 0.8333, 0.5, 0.1698], ["Si", 0.0, 0.8333, 0.1698], ["Si", 0.0, 0.3333, 0.1698], ["C", 1.0, 0.5, 0.1838], ["C", 0.1667, 0.8333, 0.1838], ["C", 0.0, 0.0, 0.1838], ["C", 0.1667, 0.3333, 0.1838], ["C", 0.3333, 0.6667, 0.1838], ["C", 0.3333, 0.1667, 0.1838], ["C", 0.5, 0.5, 0.1838], ["C", 0.6667, 0.8333, 0.1838], ["C", 0.5, 1.0, 0.1838], ["C", 0.6667, 0.3333, 0.1838], ["C", 0.8333, 0.6667, 0.1838], ["C", 0.8333, 0.1667, 0.1838], ["Si", 1.0, 0.5, 0.2264], ["Si", 0.1667, 0.8333, 0.2264], ["Si", 0.0, 0.0, 0.2264], ["Si", 0.1667, 0.3333, 0.2264], ["Si", 0.3333, 0.6667, 0.2264], ["Si", 0.3333, 0.1667, 0.2264], ["Si", 0.5, 0.5, 0.2264], ["Si", 0.6667, 0.8333, 0.2264], ["Si", 0.5, 1.0, 0.2264], ["Si", 0.6667, 0.3333, 0.2264], ["Si", 0.8333, 0.6667, 0.2264], ["Si", 0.8333, 0.1667, 0.2264], ["C", 0.1667, 0.6667, 0.2406], ["C", 0.3333, 0.0, 0.2406], ["C", 0.1667, 0.1667, 0.2406], ["C", 0.3333, 0.5, 0.2406], ["C", 0.5, 0.8333, 0.2406], ["C", 0.5, 0.3333, 0.2406], ["C", 0.6667, 0.6667, 0.2406], ["C", 0.8333, 0.0, 0.2406], ["C", 0.6667, 0.1667, 0.2406], ["C", 0.8333, 0.5, 0.2406], ["C", 0.0, 0.8333, 0.2406], ["C", 0.0, 0.3333, 0.2406], ["H", 0.1667, 0.6667, 0.2646], ["H", 0.3333, 0.0, 0.2646], ["H", 0.1667, 0.1667, 0.2646], ["H", 0.3333, 0.5, 0.2646], ["H", 0.5, 0.8333, 0.2646], ["H", 0.5, 0.3333, 0.2646], ["H", 0.6667, 0.6667, 0.2646], ["H", 0.8333, 0.0, 0.2646], ["H", 0.6667, 0.1667, 0.2646], ["H", 0.8333, 0.5, 0.2646], ["H", 0.0, 0.8333, 0.2646], ["H", 0.0, 0.3333, 0.2646], ["Ta", 0.1676, 0.1615, 0.6815], ["O", 0.8778, 0.3911, 0.723], ["O", 0.6631, 0.3273, 0.6502], ["O", 0.1654, 0.838, 0.6518], ["O", 0.3495, 0.3634, 0.8464], ["N", 0.2301, 0.7904, 0.8264], ["O", 0.6624, 0.8531, 0.6539], ["Ta", 0.6882, 0.2717, 0.7329], ["O", 0.1344, 0.4326, 0.9062], ["O", 0.8018, 0.1465, 0.6539], ["O", 0.539, 0.9671, 0.8008], ["O", 0.0091, 0.5518, 0.8546], ["Ta", 0.341, 0.9308, 0.7974], ["O", 0.53, 0.6812, 0.824], ["La", 0.6723, 0.0076, 0.8537], ["N", 0.5324, 0.7647, 0.7612], ["Ta", 0.2773, 0.0384, 0.733], ["O", 0.0615, 0.2007, 0.7825], ["O", 0.7669, 0.5845, 0.8724], ["N", 0.5851, 0.1538, 0.697], ["Ta", 0.3091, 0.4567, 0.9335], ["O", 0.8391, 0.6554, 0.9635], ["O", 0.0959, 0.3877, 0.8396], ["Ta", 0.0093, 0.8266, 0.943], ["O", 0.934, 0.8104, 0.8134], ["N", 0.1735, 0.9704, 0.7727], ["Ta", 0.0213, 0.9933, 0.7939], ["N", 0.8284, 0.3767, 0.9025], ["O", 0.1055, 0.9966, 0.7083], ["Ta", 0.6974, 0.958, 0.7752], ["O", 0.4814, 0.9759, 0.9638], ["Ta", 0.5178, 0.2873, 0.6787], ["O", 0.5962, 0.5352, 0.7754], ["Ta", 0.2131, 0.5079, 0.6788], ["O", 0.5163, 0.4773, 0.6557], ["N", 0.4139, 0.1352, 0.8167], ["Ta", 0.6274, 0.0164, 0.6753], ["O", 0.1658, 0.6036, 0.7146], ["La", 0.4264, 0.1131, 0.925], ["O", 0.3058, 0.7896, 0.767], ["Ta", 0.523, 0.3174, 0.79], ["O", 0.91, 0.1669, 0.8808], ["O", 0.3787, 0.5842, 0.7106], ["O", 0.7902, 0.2742, 0.8469], ["Ta", 0.345, 0.1747, 0.8536], ["O", 0.7073, 0.3735, 0.7707], ["O", 0.2636, 0.014, 0.879], ["O", 0.341, 0.1724, 0.9635], ["O", 0.3297, 0.6652, 0.9635], ["O", 0.8532, 0.9181, 0.764], ["La", 0.8457, 0.6452, 0.7691], ["O", 0.8378, 0.1673, 0.9622], ["O", 0.7991, 0.003, 0.8118], ["Ta", 0.3723, 0.7595, 0.7281], ["O", 0.7097, 0.8472, 0.8802], ["O", 0.468, 0.4978, 0.9622], ["N", 0.2461, 0.5127, 0.7937], ["O", 0.6791, 0.3532, 0.9615], ["Ta", 0.855, 0.4824, 0.9384], ["La", 0.5602, 0.6065, 0.8727], ["Ta", 0.7136, 0.3865, 0.863], ["O", 0.0383, 0.5054, 0.6565], ["O", 0.3572, 0.3501, 0.787], ["O", 0.8332, 0.6766, 0.6554], ["O", 0.002, 0.5442, 0.7869], ["O", 0.4305, 0.6466, 0.9129], ["O", 0.4837, 0.981, 0.6489], ["La", 0.6477, 0.6713, 0.6922], ["O", 0.9767, 0.9721, 0.9648], ["La", 0.0296, 0.7152, 0.6897], ["La", 0.0152, 0.7954, 0.8644], ["N", 0.1353, 0.1065, 0.83], ["O", 0.5651, 0.8763, 0.707], ["Ta", 0.1947, 0.3061, 0.8165], ["N", 0.5266, 0.2641, 0.878], ["O", 0.168, 0.3369, 0.9634], ["O", 0.9961, 0.4917, 0.9638], ["O", 0.9702, 0.6619, 0.9165], ["La", 0.0596, 0.3761, 0.749], ["Ta", 0.4612, 0.5979, 0.7876], ["O", 0.6213, 0.4053, 0.7127], ["O", 0.349, 0.3487, 0.9092], ["Ta", 0.4933, 0.821, 0.9393], ["O", 0.1832, 0.3374, 0.6523], ["O", 0.8399, 0.6966, 0.7208], ["N", 0.1784, 0.8568, 0.9603], ["O", 0.1278, 0.2945, 0.7053], ["O", 0.0216, 0.0349, 0.6533], ["N", 0.3089, 0.8969, 0.7155], ["N", 0.6557, 0.8412, 0.959], ["Ta", 0.1272, 0.5818, 0.8178], ["Ta", 0.9839, 0.366, 0.8786], ["O", 0.737, 0.1258, 0.7517], ["O", 0.5477, 0.9604, 0.908], ["O", 0.011, 0.9259, 0.9079], ["O", 0.6362, 0.4137, 0.8243], ["O", 0.3441, 0.2225, 0.7095], ["La", 0.8567, 0.0309, 0.9247], ["N", 0.3312, 0.1781, 0.6548], ["O", 0.4659, 0.1609, 0.7567], ["N", 0.3373, 0.648, 0.6537]]}, "definitions": "The barrier for holes is the channel's valence edge less the insulator's, and that for electrons is the insulator's conduction edge less the channel's. By our own rule, the glass's valence edge passes over one filled level for every 20 anions, which in oxides usually puts it 0.2 to 0.7 eV under the highest, and with nitrogen can put it further. Its conduction edge passes over up to as many empty levels that are spread over fewer than ten atoms.", "run_times": ["r²SCAN and HSE06 on the channel's crystal (8 atoms): 8 s on 16 vCPUs (Intel Xeon).", "melt, quench and vibrations of the glass with PET-MAD, 6 runs (99 atoms): 1,516 to 1,708 s each on 4 vCPUs (AMD EPYC).", "r²SCAN relaxation of the glass in the DFT code, 6 runs (99 atoms): 224 to 492 s each on 16 vCPUs (AMD EPYC, Intel Xeon).", "levels of the glass in the DFT code, once with HSE06 and twice with dielectric-dependent PBE0, 6 runs (99 atoms): 242 to 679 s each on 16 vCPUs (AMD EPYC, Intel Xeon).", "melt and quench of the insulator on the channel with PET-MAD, 10 runs (269 atoms): 747 to 1,552 s each on 16 vCPUs (AMD EPYC, Intel Xeon).", "r²SCAN relaxation of the stack in the DFT code, 10 runs (365 atoms): 240 to 671 s each on 16 vCPUs (AMD EPYC, Intel Xeon)."]}